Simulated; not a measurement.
{"formula": "CdP2", "space_group": "Pna2_1", "property": "point defect", "of": {"defect": "Se on P's site", "site": ["P", "4a", 0.0065, 0.726, 0.1489]}, "method": {"name": "r²SCAN supercell at one k-point, searched from several starting structures in PBEsol, corrected for its size, and set against HSE06's band edges", "program": "VASP 6.6.1, with our DFT code for the band edges and the permittivity, and pydefect 0.10.1 for the correction", "known_error": "Twenty donors' levels were 0.15 eV from measured ones on average, but the seven deeper than 0.1 eV were 0.4 off and the worst 1.4; formation energies were 0.5 eV off for Schottky and Frenkel pairs, nearly all in halides, and a like calculation of neutral oxygen vacancies was 0.8 eV off."}, "notes": ["Charges from +1 to −1 were calculated, in a supercell of 48 atoms whose images lie 10.9 Å apart. There, at one mean-value k-point, away from Γ, VASP relaxed eleven defect structures with PBEsol, and then, with r²SCAN, the best at each charge that the defect held. A relaxation stops, often at its first step in the second functional, once it is predicted to gain under 4 meV more in the first or 8 meV in the second, and that gain is counted. One that runs out of steps may have up to 50 meV left. The size correction (after Kumagai and Oba) uses a static permittivity of 10.4 to 11.0 by axis. Of two sites it is on the one that is lowest at a charge of +1, by 0.09 eV in PBEsol. Its other charges were started only there, and on another site its levels may differ.", "Only the nearest neighbours are listed, so longer bonds may be left out.", "The remaining notes are on the crystal's structure and ground state.", "The gap in r²SCAN is typically 20 to 30% too narrow, by our tests."], "caution": "Some of these results are doubtful; see the notes after them.", "structure": {"cell": {"a": 9.931, "b": 5.434, "c": 5.202}, "sites": [["Cd", "4a", 0.1522, 0.1009, 0], ["P", "4a", 0.0065, 0.726, 0.1489], ["P", "4a", 0.12, 0.4409, 0.3456]], "relaxed_in": "r²SCAN", "starting_structure": "a measured one from the Crystallography Open Database"}, "values": {"host_band_gap_eV": 2.11, "stable_charges": [1, -1], "further_charges_may_be_stable": true, "transition_levels": [{"charges": "+1/-1", "above_valence_band_eV": 1.44, "below_conduction_band_eV": 0.67}], "formation_energy_with_fermi_level_at_valence_band_top_eV": {"+1": 0.44, "0": 1.89, "-1": 3.33}, "formation_energy_with_fermi_level_in_mid_gap_eV": 1.5, "growth_for_these_energies": {"favours_the_defect": "most", "chemical_potentials_from_elements_at_0_K_eV": {"Se": -1.02, "P": -0.05}, "in_equilibrium_with": ["solid CdP₄ from the Materials Project", "solid CdSe from the Materials Project"]}, "capture_of_a_carrier": {"charge_before": -1, "captures": "hole", "zero_phonon_line_eV": 1.44, "relaxation_energy_eV": 0.39, "mean_phonon_energy_meV": 19, "huang_rhys_factor": 20.9, "classical_barrier_to_nonradiative_capture_eV": 0.7, "emission_peak_if_radiative_eV": 1.05, "emission_width_at_300_K_eV": 0.34}}, "ground_state": {"method": "r²SCAN", "program": "our DFT code", "energy_above_hull_meV_per_atom": 0, "magnetic_order": "none"}, "notes_on_the_results": {"notes": ["Aligned by the mean electrostatic potential, HSE06's valence-band top lies 0.28 eV below r²SCAN's, and its conduction-band bottom 0.20 eV above r²SCAN's, whose gap is 1.64 eV with the supercell's settings. Unless it is said below, a deep level stays put while those edges move, so its depth changes by that edge's shift.", "The level (+1/−1) takes more than one electron at once, but there the charge 0 lies 0.00 eV higher, so near that a negative U isn't shown.", "At a charge of +1, it has 2 P at 2.29 to 2.34 Å, where P had 2 P at 2.17 to 2.21 Å and 2 Cd at 2.59 to 2.62 Å. At a charge of −1, it has 1 P at 2.28 Å and 2 Cd at 2.67 to 2.72 Å, where P had 2 P at 2.17 to 2.21 Å and 2 Cd at 2.59 to 2.62 Å, and one P atom has moved 1.4 Å away from the defect's site.", "At a charge of −1 the defect can capture a hole from the valence-band top, which frees 1.44 eV. The atoms then move, by 6.9 amu^½ Å in mass-weighted distance, and give 0.39 eV to phonons, so the emission peaks at 1.05 eV. Of that relaxation, 0.03 eV is the correction for the cell's size, mostly for the ions' polarisation beyond it. The motion and its forces are only those within the cell. By the forces that set off that motion, the phonons' mean energy is 19 meV, and so the Huang–Rhys factor is 21. That makes the band 0.20 eV wide at half its height in the cold, and 0.34 eV at 300 K. The two states' parabolas cross 0.70 eV up, which is the classical barrier to capture without light. Any error in HSE06's gap passes into these energies. This capture is at the level (0/−1), 1.44 eV above the valence-band top and 0.67 eV below the conduction-band bottom. That isn't among the levels above, since the state at a charge of 0 misses being stable by 0.00 eV where it comes nearest. In that state, with one unpaired electron and 48% of the atoms' spin on one P, it has 2 P at 2.29 to 2.67 Å and 2 Cd at 2.71 to 2.76 Å, where P had 2 P at 2.17 to 2.21 Å and 2 Cd at 2.59 to 2.62 Å. Stiff modes rule the phonons' mean energy, so the Huang–Rhys factor is a lower bound. In our tests in GaN, this method's emission peaks were 0.15 to 0.9 eV too low.", "Another form of this crystal is 1 meV per atom lower, so this one may be unstable to a distortion that this supercell can't hold."]}, "run_times": {"this_property": ["Our DFT code, r²SCAN single point (12 atoms, 36 k-points): 11 s on 4 vCPUs (AMD EPYC).", "Our DFT code, HSE06 single point with band energies (12 atoms, 54 k-points, bands at 8 k-points): 2.1 min on 16 vCPUs (AMD EPYC).", "Our DFT code, r²SCAN single point with band energies (12 atoms, 64 k-points, bands at 4 k-points): 14 s on 4 vCPUs (AMD EPYC).", "Our DFT code, r²SCAN DFPT Γ-point phonons, permittivity and Born charges with their ground state (12 atoms, 75 k-points, 75-point k-mesh for the density and further k-points of its own for the field's response): 48 s on 16 vCPUs (AMD EPYC).", "pydefect, finite-size charge corrections, 11 runs: 2 s each on 4 vCPUs (AMD EPYC), summing to 22 s.", "Its runs, timed or not, include those on the perfect crystal, and any on an element, but not those behind its hull of competing phases."]}}